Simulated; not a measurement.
{"formula": "Fe3Al", "space_group": "Fm-3m", "property": "relaxed structure and ground state", "method": {"name": "revPBE+D3", "program": "dft", "in_general": "The crystal is relaxed with density functional theory in a plane-wave PAW code, using revPBE+D3, with spin. That is revPBE, a GGA functional, with the D3(BJ) correction for dispersion forces. DFT starts from a learned potential's guess (PET-MAD or PET-OMat) where that lies near the starting structure, and from the starting structure too where the guess goes far. A few collinear magnetic orders are tried wherever a moment survives, and the relaxation keeps the starting symmetry unless such an order lowers it. All this is at 0 K, for perfectly ordered crystals, without zero-point energy, spin–orbit coupling or a Hubbard U."}, "structure": {"cell": {"a": 5.669}, "sites": [["Fe", "4a", 0, 0, 0], ["Fe", "8c", 0.25, 0.25, 0.25], ["Al", "4b", 0.5, 0.5, 0.5]], "relaxed_in": "revPBE+D3", "starting_structure": "a calculated one from the Materials Project", "before_relaxation": {"space_group": "Fm-3m", "cell": {"a": 5.774}, "sites": [["Fe", "4a", 0, 0, 0], ["Fe", "8c", 0.25, 0.25, 0.25], ["Al", "4b", 0.5, 0.5, 0.5]]}}, "values": {"volume_Å3_per_atom": 11.39, "density_g_per_cm3": 7.09, "formation_energy_eV_per_atom": -0.218, "band_gap_eV": 0.0, "magnetic_order": "ferromagnetic", "net_spin_moment_μB_per_formula_unit": 5.86, "largest_atomic_spin_moment_μB": 2.37}, "notes_on_the_results": {"notes": ["Relaxed Fe₃Al: space group Fm-3m, 4 atoms in the primitive cell, 11.39 Å³ per atom, 7.09 g/cm³", "Neighbours: Fe1 has 8 Fe at 2.45 Å and 6 Al at 2.83 Å. Fe2 has 10 Fe (4 at 2.45 and 6 at 2.83 Å) and 4 Al at 2.45 Å. Al has 14 Fe (8 at 2.45 and 6 at 2.83 Å).", "Formation energy: −0.218 eV per atom, from ferromagnetic bcc Fe (space group Im-3m) and fcc Al (space group Fm-3m).", "Magnetism: ferromagnetic, with a net moment of 5.86 μB per formula unit (μ₀M = 1.499 T). The moments within atomic spheres, whose radii are about 0.4 of each atom's shortest bond and so grow with it, are Fe1 2.37, Fe2 1.88, Al −0.08 μB.", "This is the lowest state found from 14 collinear starts. On the structure relaxed from parallel spins, rougher runs with fewer k-points give the states these energies in meV per Fe, by the share of pairs that are opposed: parallel, 0; 1/4 of Fe1–Fe2 at 2.46 Å, half of Fe2–Fe2 at 2.84 Å and half of Fe1–Fe1 at 4.01 Å, +46; 1/4 of Fe1–Fe2 at 2.46 Å, 1/3 of Fe2–Fe2 at 2.84 Å and half of Fe1–Fe1 at 4.01 Å, +65. With each relaxed and with the full k-points, the best other state lies 37 meV per Fe higher. The list leaves out further states, from +99 up.", "Band gap (revPBE+D3): none, so it is a metal. The density of states at the Fermi level, averaged over about 0.1 eV, is 0.72 per eV per atom. Its spin polarisation is 46%, in favour of the minority spin."]}, "run_times": {"this_calculation": ["revPBE+D3 single point, 15 runs: from 4 s (4 atoms, 6×6×6 k-mesh, spin-polarised) to 13 s (16 atoms, 216 k-points, spin-polarised, light settings) on 4 vCPUs (AMD EPYC), summing to 1.8 min.", "revPBE+D3 single point (16 atoms, 490 k-points, spin-polarised): 19 s on 16 vCPUs (Intel Xeon).", "revPBE+D3 relaxation, 2 runs (4 atoms, spin-polarised, 5 steps): 5 s (9×9×9 k-mesh) and 12 s (17×17×17 k-mesh) on 4 vCPUs (AMD EPYC).", "revPBE+D3 relaxation, 2 runs (spin-polarised): 10 s (8 atoms, 500 k-points, 7 steps) and 25 s (16 atoms, 210 k-points, 8 steps) on 16 vCPUs (Intel Xeon).", "revPBE+D3 single point, 3 runs (spin-polarised, light settings): from 12 s (8 atoms, 432 k-points) to 21 s (4 atoms, 9×9×9 k-mesh) on 4 vCPUs (AMD EPYC), summing to 47 s.", "revPBE+D3 single point with band energies (4 atoms, 17×17×17 k-mesh, bands at 145 k-points, spin-polarised): 8 s on 4 vCPUs (AMD EPYC).", "s-dftd3, D3 dispersion energies at several volumes (4 atoms): 1 s on 4 vCPUs (Intel Xeon).", "Together these used 26 vCPU-minutes."]}}